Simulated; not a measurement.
{"formula": "SrNbVO6", "space_group": "P3", "property": "effective masses", "method": {"name": "r²SCAN without spin–orbit coupling or phonons, as the bare bands' conductivity masses, averaged over each edge's carriers at 300 K", "program": "The DFT code and BoltzTraP2 26.3.1"}, "notes": ["A carrier's mass is the harmonic mean over directions.", "The distance to the next band is the least at one k-point, among the states within 0.1 eV of the edge.", "The remaining notes are on the crystal's structure and ground state.", "In our tests on thirteen oxides of pentavalent V, the gap in r²SCAN was from 13% narrower than the measured one to 30% wider, and more often wider."], "caution": "Some of these results are doubtful; see the notes after them.", "structure": {"cell": {"a": 5.161, "c": 5.337}, "sites": [["Sr", "1a", 0, 0, 0], ["Nb", "1b", "1/3", "2/3", 0.4476], ["V", "1c", "2/3", "1/3", 0.5534], ["O", "3d", 0.3841, 0.0158, 0.2974], ["O", "3d", 0.3946, 0.3824, 0.704]], "relaxed_in": "r²SCAN", "starting_structure": "a calculated one from the Alexandria database"}, "values": {"electron_mass_mₑ": 11, "electron_masses_by_direction_mₑ": {"in the ab plane": 8.2, "along c": 42}, "electron_density_of_states_mass_mₑ": 22, "effective_density_of_conduction_states_at_300_K_per_cm3": 2.7e+21, "conduction_bottom_at": "M", "distance_to_the_next_conduction_band_eV": 0.02, "hole_mass_mₑ": 4.3, "hole_masses_by_direction_mₑ": {"in the ab plane": 3.7, "along c": 6.3}, "hole_density_of_states_mass_mₑ": 13, "effective_density_of_valence_states_at_300_K_per_cm3": 1.2e+21, "valence_top_at": "L", "distance_to_the_next_valence_band_eV": 0.01}, "ground_state": {"method": "r²SCAN", "program": "dft", "energy_above_hull_meV_per_atom": 47, "magnetic_order": "none"}, "notes_on_the_results": {"on_the_method": {"known_error": "We have no test on bands as narrow as its electrons' and holes', whose masses depend strongly on the functional, and whose real carriers often hop as small polarons."}}, "run_times": {"this_property": ["r²SCAN single point with band energies, 2 runs (9 atoms, 81 k-points): 6 s (bands at 8 k-points) and 17 s (bands at 90 k-points) on 4 vCPUs (AMD EPYC).", "r²SCAN single point with band energies, 3 runs (9 atoms, 81 k-points): from 10 s (bands at 320 k-points) to 17 s (bands at 297 k-points) on 16 vCPUs (AMD EPYC), summing to 40 s.", "BoltzTraP2, band interpolation and Boltzmann transport (9 atoms, 8 bands, 363 irreducible k-points): 17 s on 4 vCPUs (AMD EPYC).", "Together these used 13 vCPU-minutes."]}}